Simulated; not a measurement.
{"formula": "CaY2Zn2", "space_group": "P4/mbm", "property": "plasma frequency and Fermi velocity", "method": {"name": "r²SCAN", "program": "The DFT code and BoltzTraP2 26.3.1", "known_error": "In our tests on 28 metals, its plasma frequencies missed the measured ones by 13% in the median and were mostly too high, most of all in the magnets Fe and FeSn, at 1.7 and 2.6 times the measured."}, "notes": ["BoltzTraP2 interpolated the bands from 369 irreducible k-points. The sums over the Fermi surface are at 300 K, without spin–orbit coupling, averaged over magnetic domains. The plasma frequency is Drude's, unscreened. All electrons are taken to have one mean free path λ, which isn't calculated. Correlations that make electrons heavier are left out.", "These are the figures of the magnetic order that is given, and can change much with that order."], "caution": "The crystal's structure or ground state is in some doubt; see the notes after the results.", "structure": {"cell": {"a": 8.229, "c": 3.846}, "sites": [["Ca", "2a", 0, 0, 0], ["Y", "4h", 0.1635, 0.6635, 0.5], ["Zn", "4g", 0.3718, 0.8718, 0]], "relaxed_in": "r²SCAN", "starting_structure": "a calculated one from the Alexandria database"}, "values": {"plasma_frequency_eV": 2.38, "rms_fermi_velocity_1e5_m_per_s": 2.61, "resistivity_times_mean_free_path_1e-16_ohm_m2": 25.4, "lowest_plasma_frequency_eV": 1.63, "highest_plasma_frequency_eV": 3.42, "resistivity_times_mean_free_path_along_best_axis_1e-16_ohm_m2": 14.4, "resistivity_times_mean_free_path_along_worst_axis_1e-16_ohm_m2": 41.3}, "ground_state": {"method": "r²SCAN", "program": "dft", "energy_above_hull_meV_per_atom": 79, "magnetic_order": "antiferromagnetic"}, "notes_on_the_results": {"notes": ["The plasma frequency is 1.63 eV in the ab plane and 3.42 along c, with a root mean square of 2.38. On their own k-mesh, these sums have 0.83 states per eV and atom at the Fermi level.", "The resistivity times λ is 41.3 × 10⁻¹⁶ Ω m² in the ab plane and 14.4 along c, with a harmonic mean of 25.4.", "The remaining notes are on the crystal's structure and ground state.", "DFT often gives a metal weak moments that the real one lacks, so this one's may not be real.", "In its magnetic order, a distortion strains the crystal by up to 0.3%, which is averaged out in the structure that is given."]}, "run_times": {"this_property": ["r²SCAN single point with band energies, 5 runs (10 atoms, 350 k-points, spin-polarised): from 82 s (bands at 63 k-points) to 2.2 min (bands at 147 k-points) on 16 vCPUs (Intel Xeon), summing to 9.2 min.", "BoltzTraP2, band interpolation and Boltzmann transport, 3 runs (10 atoms): from 3 s (18 bands, 63 irreducible k-points) to 4 s (16 bands, 369 irreducible k-points) on 4 vCPUs (AMD EPYC), summing to 10 s.", "Together these used 2.5 vCPU-hours."]}}